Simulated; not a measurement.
{"formula": "Sr2Ag4ZnSn3", "space_group": "P-4m2", "property": "relaxed structure and formation energy", "method": {"name": "r²SCAN", "program": "dft", "known_error": "On alloys and other crystals with few anions or none in our tests, it missed measured formation enthalpies by 0.05 eV per atom and volumes by 1.5% on average. Its competing phases and elements may have used any of our builds. Put on one zero, their energies agreed within 0.13 meV per atom in nine of ten, but about one magnetic run in fifty ended in another state."}, "notes": ["A learned potential took the relaxation's first steps, and DFT finished it. No distortion of lower symmetry was looked for, except any that an order of spins or orbitals brings, so the crystal may be unstable against one.", "The values with spin–orbit coupling rest on a further run, with no atom moved. All the others leave it out.", "The hull is built from a list of measured and predicted phases of these elements, in the same method. Most of those were relaxed by a learned potential and then loosely by DFT, which in a few left the potential's cell as it was.", "In our tests the cohesive energies of 22 transition metals missed by 0.4 eV per atom on average, and a compound carries its elements' errors in proportion.", "The states at the Fermi level are averaged over about 0.1 eV.", "A label such as Ag1 counts that element's sites, in the structure's order.", "The formation energy is relative to fcc Sr (ferromagnetic in r²SCAN, unlike the real metal; the moments lower that metal by about 8 meV per Sr atom), fcc Ag, hcp Zn and grey Sn.", "Our list of phases has no other structure of this formula, so none was compared.", "r²SCAN puts grey tin, the reference for Sn, about 0.1 eV per atom too far below white tin, the metal (against the real difference in Mehl et al., arXiv:2010.07168). So a metal's formation energy can be about 0.1 eV too high for each Sn atom, as our fit to measured intermetallics also finds, with a wide scatter. That changes its energy above the hull only where elemental Sn is a competing phase."], "structure": {"cell": {"a": 4.631, "c": 11.433}, "sites": [["Sr", "2g", 0, 0.5, 0.2479], ["Ag", "1a", 0, 0, 0], ["Ag", "1b", 0.5, 0.5, 0], ["Ag", "2g", 0, 0.5, 0.6266], ["Zn", "1c", 0.5, 0.5, 0.5], ["Sn", "1d", 0, 0, 0.5], ["Sn", "2g", 0, 0.5, 0.8639]], "relaxed_in": "r²SCAN", "before_relaxation": {"source": "a calculated one from the Alexandria database", "space_group": "P-4m2", "cell": {"a": 4.702, "c": 11.39}, "sites": [["Sr", "2g", 0, 0.5, 0.2464], ["Ag", "1a", 0, 0, 0], ["Ag", "1b", 0.5, 0.5, 0], ["Ag", "2g", 0, 0.5, 0.6264], ["Zn", "1c", 0.5, 0.5, 0.5], ["Sn", "1d", 0, 0, 0.5], ["Sn", "2g", 0, 0.5, 0.8647]]}}, "values": {"formation_energy_eV_per_atom": -0.328, "energy_above_hull_meV_per_atom": 49, "cohesive_energy_eV_per_atom": 2.96, "band_gap_eV": 0.0, "states_at_fermi_level_per_eV_per_atom": 0.44, "unenhanced_sommerfeld_coefficient_mJ_per_K2_per_mol_of_atoms": 1.05, "density_g_per_cm3": 6.96, "volume_Å3_per_atom": 24.52, "magnetic_order": "none", "formation_energy_with_spin_orbit_eV_per_atom": -0.329, "band_gap_with_spin_orbit_eV": 0.0, "states_at_fermi_level_with_spin_orbit_per_eV_per_atom": 0.44, "dimensions_of_bonding": 3, "is_polar": false, "nearest_neighbours_Å": {"Ag–Sn": 2.71, "Ag–Zn": 2.73, "Sr–Sn": 3.51}, "neighbours": {"Sr": "6 Sn (4 at 3.51 and 2 at 3.70 Å), 8 Ag (4 at 3.57 and 4 at 3.66 Å) and 2 Zn at 3.70 Å [1 more Sn at 4.39 Å]", "Ag1 and Ag2": "4 Sn at 2.79 Å, 4 Ag at 3.27 Å and 4 Sr at 3.66 Å", "Ag3": "3 Sn (1 at 2.71 and 2 at 2.73 Å), 2 Zn at 2.73 Å and 4 Sr at 3.57 Å", "Zn": "4 Ag at 2.73 Å, 4 Sn at 3.27 Å and 4 Sr at 3.70 Å [distorted cuboctahedron]", "Sn1": "4 Ag at 2.73 Å, 4 Zn at 3.27 Å and 4 Sr at 3.70 Å [distorted cuboctahedron]", "Sn2": "5 Ag (1 at 2.71 and 4 at 2.79 Å) and 4 Sr at 3.51 Å"}, "lowest_mixture_of_other_formulas": [{"formula": "SrAg2Sn2", "space_group": "I4/mmm", "share_of_atoms": 0.5, "formation_energy_eV_per_atom": -0.381, "structure_is_from": "the Materials Project"}, {"formula": "SrZnSn", "space_group": "P6_3/mmc", "share_of_atoms": 0.3, "formation_energy_eV_per_atom": -0.62, "structure_is_from": "the Materials Project"}, {"formula": "Ag", "share_of_atoms": 0.2}], "energy_above_that_mixture_meV_per_atom": 49}, "notes_on_the_results": {"notes": ["No lower state came from starting with parallel spins."]}, "run_times": {"relaxation_and_ground_state": ["The learned potential PET-MAD, first guess at the structure, which DFT may not use (10 atoms): 10 s on 4 vCPUs (AMD EPYC).", "r²SCAN single point, 5 runs (10 atoms): from 17 s (128 k-points, light settings) to 42 s (128 k-points, spin-polarised, light settings) on 4 vCPUs (AMD EPYC), summing to 2.6 min.", "r²SCAN relaxation (10 atoms, 144 k-points, 6 steps): 47 s on 4 vCPUs (AMD EPYC).", "r²SCAN single point with band energies (10 atoms, 196 k-points, bands at 101 k-points): 18 s on 16 vCPUs (AMD EPYC).", "r²SCAN single point with density of states (10 atoms, 147 k-points, 1,176-point k-mesh for the density of states): 15 s on 16 vCPUs (AMD EPYC).", "r²SCAN+SOC single point with density of states (10 atoms, 147 k-points, 1,176-point k-mesh for the density of states): 59 s on 16 vCPUs (AMD EPYC).", "Together these used 39 vCPU-minutes."]}}